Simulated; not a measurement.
{"formula": "VRhGe", "space_group": "P4/nmm", "property": "relaxed structure and formation energy", "method": {"name": "r²SCAN", "program": "dft", "known_error": "On magnetic metals in our tests, it missed measured formation enthalpies by 0.08 eV per atom and volumes by 2% on average. Its competing phases and elements may have used any of our builds. Put on one zero, their energies agreed within 0.13 meV per atom in nine of ten, but about one magnetic run in fifty ended in another state."}, "notes": ["A learned potential took the relaxation's first steps, and DFT finished it. No distortion of lower symmetry was looked for, except any that an order of spins or orbitals brings, so the crystal may be unstable against one.", "The hull is built from a list of measured and predicted phases of these elements, in the same method. Most of those were relaxed by a learned potential and then loosely by DFT, which in a few left the potential's cell as it was.", "In our tests the cohesive energies of 22 transition metals missed by 0.4 eV per atom on average, and a compound carries its elements' errors in proportion.", "The states at the Fermi level are averaged over about 0.1 eV.", "The formation energy is relative to bcc V, fcc Rh and diamond Ge."], "caution": "Some of these results are doubtful; see the notes after them.", "values": {"formation_energy_eV_per_atom": -0.49, "energy_above_hull_meV_per_atom": 36, "cohesive_energy_eV_per_atom": 5.15, "band_gap_eV": 0.0, "states_at_fermi_level_per_eV_per_atom": 0.3, "unenhanced_sommerfeld_coefficient_mJ_per_K2_per_mol_of_atoms": 0.7, "density_g_per_cm3": 8.85, "volume_Å3_per_atom": 14.16, "magnetic_order": "antiferromagnetic", "kind_of_order_is_decided_in_this_method": true, "net_moment_μB_per_formula_unit": 0.0, "dimensions_of_bonding": 3, "is_polar": false, "nearest_neighbours_Å": {"Rh–Ge": 2.42, "V–V": 2.53}, "neighbours": {"V": "4 V at 2.53 Å, 4 Ge at 2.62 Å and 4 Rh at 2.90 Å [cuboctahedron]", "Rh": "5 Ge (1 at 2.42 and 4 at 2.56 Å) and 4 V at 2.90 Å", "Ge": "5 Rh (1 at 2.42 and 4 at 2.56 Å) and 4 V at 2.62 Å"}, "shortest_distances_of_other_pairs_Å": {"Rh–Rh": 3.27, "Ge–Ge": 3.58}, "lowest_mixture_of_other_formulas": [{"formula": "V5RhGe2", "space_group": "P-4m2", "share_of_atoms": 0.444, "formation_energy_eV_per_atom": -0.462, "structure_is_by_analogy": true}, {"formula": "RhGe", "space_group": "Pnma", "share_of_atoms": 0.333, "formation_energy_eV_per_atom": -0.558, "structure_is_from": "the Materials Project"}, {"formula": "Rh2VGe", "space_group": "I4/mmm", "share_of_atoms": 0.222, "formation_energy_eV_per_atom": -0.535, "structure_is_by_analogy": true}], "energy_above_that_mixture_meV_per_atom": 20}, "structure": {"origin_choice": 2, "cell": {"a": 3.585, "c": 6.613}, "sites": [["V", "2a", 0.75, 0.25, 0], ["Rh", "2c", 0.25, 0.25, 0.3441], ["Ge", "2c", 0.25, 0.25, 0.7105]], "relaxed_in": "r²SCAN", "before_relaxation": {"source": "a calculated one from the Alexandria database", "space_group": "P4/nmm", "origin_choice": 2, "cell": {"a": 3.593, "c": 6.65}, "sites": [["V", "2a", 0.75, 0.25, 0], ["Rh", "2c", 0.25, 0.25, 0.3431], ["Ge", "2c", 0.25, 0.25, 0.7127]]}}, "notes_on_the_results": {"notes": ["The crystal lies 36 meV per atom above another structure of this formula, one built by analogy with a form of TaRhGe, in space group Pnma. That structure has a formation energy of −0.526 eV per atom and 14.6 Å³ per atom, and is listed with 12 atoms in its primitive cell. On its own mesh of k-points, that structure's gap is zero in r²SCAN.", "Only some starts reach its moments, and DFT often gives such a metal moments that the real one lacks, so this one's may not be real.", "It has no gap, as the valence and conduction bands overlap, by at least 0.29 eV."]}, "run_times": {"relaxation_and_ground_state": ["The learned potential PET-OMat, first guess at the structure, which DFT may not use (6 atoms): 9 s on 4 vCPUs (AMD EPYC).", "r²SCAN single point, 16 runs: from 5 s (6 atoms, 100 k-points, spin-polarised) to 24 s (12 atoms, 192 k-points, spin-polarised, light settings) on 4 vCPUs (AMD EPYC), summing to 2.8 min.", "r²SCAN single point, 2 runs (12 atoms, spin-polarised, light settings): 12 s (250 k-points) and 14 s (192 k-points) on 16 vCPUs (AMD EPYC).", "r²SCAN relaxation, 2 runs (6 atoms, 432 k-points): 12 s (6 steps) and 18 s (9 steps) on 4 vCPUs (AMD EPYC).", "r²SCAN relaxation (6 atoms, 432 k-points, spin-polarised, 6 steps): 10 s on 16 vCPUs (AMD EPYC).", "r²SCAN single point with band energies, 2 runs (6 atoms, 980 k-points, spin-polarised): 15 s (bands at 233 k-points) and 28 s (bands at 736 k-points) on 16 vCPUs (AMD EPYC).", "r²SCAN single point with band energies, 2 runs (6 atoms, 980 k-points, spin-polarised): 22 s (bands at 14 k-points) and 26 s (bands at 36 k-points) on 4 vCPUs (AMD EPYC).", "Together these used 38 vCPU-minutes."]}}